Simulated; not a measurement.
{"formula": "CsSb(SO4)2", "space_group": "P2_12_12_1", "property": "band gap under pressure", "method": {"name": "r²SCAN, from cells of slightly less and more volume with the shape and atoms relaxed, at 0 K", "program": "dft", "known_error": "In our tests of r²SCAN on nine mostly stiff crystals without moments, the gap's dE/d ln V was on average 1.0 eV from the measured one and its dE/dP 7 meV per GPa, though a soft crystal's error per GPa can be many times that."}, "notes": ["The slopes leave out spin–orbit coupling, which can change them.", "The remaining notes are on the crystal's structure and ground state.", "The gap in r²SCAN is typically 20 to 30% too narrow, by our tests."], "caution": "Some of these results are doubtful; see the notes after them.", "structure": {"cell": {"a": 5.26, "b": 9.715, "c": 14.987}, "sites": [["Cs", "4a", 0.237, 0.1625, 0.2607], ["Sb", "4a", 0.2092, 0.5098, 0.4805], ["S", "4a", 0.2299, 0.1733, 0.903], ["S", "4a", 0.2367, 0.1548, 0.5851], ["O", "4a", 0.0072, 0.0716, 0.6114], ["O", "4a", 0.0074, 0.8707, 0.3931], ["O", "4a", 0.0319, 0.9316, 0.1175], ["O", "4a", 0.0601, 0.1179, 0.8362], ["O", "4a", 0.1368, 0.1425, 0.9954], ["O", "4a", 0.2184, 0.3318, 0.8932], ["O", "4a", 0.2402, 0.2823, 0.6347], ["O", "4a", 0.2444, 0.8319, 0.9887]], "relaxed_in": "r²SCAN", "starting_structure": "a calculated one from the Materials Project"}, "values": {"gap_slope_with_pressure_meV_per_GPa": -53.3, "gap_slope_with_log_volume_eV": 1.05, "least_direct_gap_slope_with_log_volume_eV": 0.98, "hydrostatic_bulk_modulus_GPa": 19.7}, "ground_state": {"method": "r²SCAN", "program": "dft", "energy_above_hull_meV_per_atom": 0, "band_gap_eV": 4.75, "band_gap_with_spin_orbit_eV": 4.65, "magnetic_order": "none"}, "notes_on_the_results": {"notes": ["With 2% less and more volume (steps of 0.02 in ln V), and the shape and atoms relaxed, the pressure changes by +0.42 and −0.37 GPa, which is a bulk modulus of 19.7 GPa. Each 1% of volume changes a by 0.05%, b by 0.31% and c by 0.64%.", "The r²SCAN gap changes by −22 meV when squeezed and by +20 meV when stretched, so dE/d ln V is 1.05 eV and dE/dP is −53.3 meV per GPa.", "The least direct gap changes by −20 meV when squeezed and by +19 meV when stretched, so its dE/d ln V is 0.98 eV and its dE/dP is −49.8 meV per GPa.", "A slope of under 1 eV in the volume is within the method's error, so even its sign is unsure."]}, "run_times": {"this_property": ["r²SCAN relaxation in a fixed cell, 8 runs (48 atoms, 60 k-points): from 50 s (2 steps) to 4.4 min (11 steps) on 16 vCPUs, summing to 17 min.", "r²SCAN single point with band energies, 3 runs (48 atoms, 16 k-points, bands at 49 k-points): 32 to 70 s each on 16 vCPUs, summing to 2.6 min.", "Together these used 5.3 vCPU-hours."]}}